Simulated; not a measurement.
{"formula": "FeGa2SeS3", "space_group": "P1", "property": "electric field gradients and quadrupole couplings", "method": {"name": "r²SCAN", "program": "dft", "known_error": "In our tests on 74 crystals, none a known magnet or with a U, 83 quadrupole couplings lay typically 10% from the measured ones, but small ones can be far off, and in four salts with nearly degenerate d orbitals Fe's Mössbauer splittings were mostly 1.6 to 3 times too large."}, "notes": ["The gradients are for atoms at rest. Vzz is the tensor's principal value of largest size. A coupling is the size of eQVzz/h, for the isotope's tabulated quadrupole moment Q (Stone, IAEA, INDC(NDS)-0833, 2021). A site's number counts its element's sites in the structure's order.", "The gradients are those of the magnetic state, whose order, uneven filling of the orbitals or slight distortion can give a site a gradient or an asymmetry that the structure's symmetry forbids. Where it makes a site's atoms differ, the largest is given. An NQR line leaves out the hyperfine field of that order, which would split it.", "The remaining notes are on the crystal's structure and ground state.", "r²SCAN can choose the wrong magnetic order, or give one to a crystal that really has none."], "caution": "Some of these results are doubtful; see the notes after them.", "structure": {"cell": {"a": 5.407, "b": 5.491, "c": 6.4, "alpha": 114.37, "beta": 114.25, "gamma": 90.8}, "sites": [["Fe", "1a", 0, 0, 0], ["Ga", "1a", 0.2315, 0.745, 0.4884], ["Ga", "1a", 0.485, 0.5052, 0.9918], ["Se", "1a", 0.6152, 0.1326, 0.7213], ["S", "1a", 0.112, 0.62, 0.7393], ["S", "1a", 0.3656, 0.3847, 0.2469], ["S", "1a", 0.8616, 0.8703, 0.2457]], "relaxed_in": "r²SCAN", "starting_structure": "a calculated one from the Open Quantum Materials Database"}, "values": {"sites": {"Fe": {"Vzz_1e21_V_per_m2": 13.0, "asymmetry": 0.94}, "Ga1": {"Vzz_1e21_V_per_m2": -0.47, "asymmetry": 0.64, "Vzz_axis": "at 17° to its shortest bond (to S)", "isotope": "69Ga", "quadrupole_coupling_size_MHz": 1.93, "highest_NQR_line_MHz": 1.03}, "Ga2": {"Vzz_1e21_V_per_m2": 0.46, "asymmetry": 0.89, "Vzz_axis": "at 44° to its shortest bond (to S)", "isotope": "69Ga", "quadrupole_coupling_size_MHz": 1.89, "highest_NQR_line_MHz": 1.06}, "Se": {"Vzz_1e21_V_per_m2": -20.6, "asymmetry": 0.61}, "S1": {"Vzz_1e21_V_per_m2": -9.79, "asymmetry": 0.67, "isotope": "33S", "quadrupole_coupling_size_MHz": 16.4, "highest_NQR_line_MHz": 8.8}, "S2": {"Vzz_1e21_V_per_m2": -9.75, "asymmetry": 0.66, "isotope": "33S", "quadrupole_coupling_size_MHz": 16.4, "highest_NQR_line_MHz": 8.75}, "S3": {"Vzz_1e21_V_per_m2": -9.51, "asymmetry": 0.67, "isotope": "33S", "quadrupole_coupling_size_MHz": 16.0, "highest_NQR_line_MHz": 8.55}}}, "ground_state": {"method": "r²SCAN", "program": "dft", "energy_above_hull_meV_per_atom": 15, "magnetic_order": "antiferromagnetic"}, "notes_on_the_results": {"notes": ["By Löwdin's projections, Ga1's p orbital along the axis of Vzz holds 0.57 electrons, and the two across it 0.57 each on average; Ga2's p orbital along the axis of Vzz holds 0.55 electrons, and the two across it 0.57 each on average. These counts move charge from anions to cations, so they compare only between sites with like neighbours, and to about 0.03 electron. In our tests an imbalance of under 0.2 electron followed the gradient poorly.", "Where the asymmetry is near 1, Vzz's sign and axis say little.", "The remaining notes are on the crystal's structure and ground state.", "Without a U, the gap in r²SCAN of a compound with moments on an open d shell can be several times too narrow."]}, "run_times": {"this_property": ["r²SCAN single point with electric field gradients (14 atoms, 147 k-points, spin-polarised): 79 s on 16 vCPUs (AMD EPYC).", "r²SCAN single point (14 atoms, 147 k-points, spin-polarised): 1.8 min on 16 vCPUs (AMD EPYC).", "Together these used 49 vCPU-minutes."]}}